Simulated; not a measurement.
{"formula": "SrCuIrO6", "space_group": "C2", "property": "a calculation that gave no result", "of": {"calculation": "magnetocrystalline anisotropy", "settings": {"functional": "r2SCAN", "self-consistent": false}}, "method": {"name": "magnetocrystalline anisotropy, for the crystal as relaxed in r²SCAN", "program": "dft"}, "notes": ["The remaining notes are on the crystal's structure and ground state.", "r²SCAN binds monovalent Cu in oxides too weakly against divalent Cu and the metal, by about 0.1 eV for each Cu atom in our test against measurement. So it makes Cu₂O unstable against CuO and Cu, though the real one is stable.", "The magnetic orders were compared without spin–orbit coupling, which is strong on Ir, and can change which is lowest.", "r²SCAN can choose the wrong magnetic order, or give one to a crystal that really has none."], "caution": "The crystal's structure or ground state is in some doubt; see the notes after the results.", "structure": {"cell": {"a": 5.431, "b": 8.54, "c": 5.273, "beta": 94.79}, "sites": [["Sr", "2a", 0, 0, 0], ["Cu", "2b", 0, 0.6964, 0.5], ["Ir", "2b", 0, 0.3525, 0.5], ["O", "4c", 0.123, 0.5351, 0.6957], ["O", "4c", 0.158, 0.2349, 0.7426], ["O", "4c", 0.1948, 0.8456, 0.673]], "relaxed_in": "r²SCAN", "starting_structure": "a calculated one from the Alexandria database"}, "ground_state": {"method": "r²SCAN", "program": "dft", "energy_above_hull_meV_per_atom": 83, "magnetic_order": "antiferromagnetic"}, "notes_on_the_results": {"notes": ["The anisotropy is not settled, since second variation couldn't be solved, and self-consistent runs alone aren't made for an order of so low a symmetry. The finest k-mesh has 72 points, with a smearing of 0.05 eV.", "The remaining notes are on the crystal's structure and ground state.", "Without a U, the gap in r²SCAN of a compound with moments on an open d shell can be several times too narrow."]}, "run_times": {"this_calculation": ["r²SCAN single point with force-theorem magnetic anisotropy, stopped by an error (18 atoms, 72 k-points, spin-polarised): 1.7 min on 16 vCPUs (AMD EPYC).", "r²SCAN single point (18 atoms, 72 k-points, spin-polarised): 47 s on 16 vCPUs (AMD EPYC).", "pymatgen, Ewald sums of magnetic dipoles: 1 s on 4 vCPUs (AMD EPYC).", "Together these used 40 vCPU-minutes."]}}